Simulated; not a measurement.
{"formula": "Ag2SO4", "space_group": "Fddd", "property": "point defect", "of": {"defect": "Li on Ag's site"}, "method": {"name": "r²SCAN supercell at one k-point, searched from several starting structures in PBEsol, corrected for its size, and set against HSE06's band edges", "program": "VASP 6.6.1, with our DFT code for the band edges and the permittivity, and pydefect 0.10.1 for the correction", "known_error": "This sort of defect wasn't checked systematically, but donors' levels deeper than 0.1 eV were 0.4 eV from measured ones on average, and anion vacancies' 0.6 eV; formation energies were 0.5 eV off for Schottky and Frenkel pairs, nearly all in halides, and a like calculation of neutral oxygen vacancies was 0.8 eV off."}, "notes": ["Charges from +2 to −2 were calculated, in a supercell of 56 atoms whose images lie 10.0 Å apart. There, at one mean-value k-point, away from Γ, VASP relaxed 15 defect structures with PBEsol, and then, with r²SCAN, the best at each charge that the defect held. A relaxation stops, often at its first step in the second functional, once it is predicted to gain under 4 meV more in the first or 8 meV in the second, and that gain is counted. One that runs out of steps may have up to 50 meV left. The size correction (after Kumagai and Oba) uses a static permittivity of 6.1 to 15.6 by axis.", "O₂ is taken as no richer than at 1000 K and 1 bar, and all else is at 0 K.", "An electron that might trap itself beside it wasn't sought. Only the nearest neighbours are listed, so longer bonds may be left out. HSE06 often makes so wide a gap too narrow, by a few tenths of an eV or, in the widest, by over 2 eV, so levels may lie further from one edge or both than is given, and one just inside the true gap may be missed. The edges' error also passes into the formation energies of charged states, and of those with a shallow or localised carrier.", "The remaining notes are on the crystal's structure and ground state.", "r²SCAN puts Cu's and Ag's filled d levels too high, so such a compound's gap is typically 0.8 to 1.5 eV too narrow, and can close."], "caution": "Some of these results are doubtful; see the notes after them.", "structure": {"origin_choice": 2, "cell": {"a": 5.573, "b": 10.963, "c": 12.541}, "sites": [["Ag", "16f", 0.125, 0.4263, 0.125], ["S", "8a", 0.125, 0.125, 0.125], ["O", "32h", 0.0267, 0.2955, 0.4436]], "relaxed_in": "r²SCAN", "starting_structure": "a measured one from the Crystallography Open Database"}, "values": {"host_band_gap_eV": 3.01, "stable_charges": [0], "transition_levels": [], "formation_energy_with_fermi_level_at_valence_band_top_eV": {"0": 0.35}, "formation_energy_with_fermi_level_in_mid_gap_eV": 0.35, "growth_for_these_energies": {"favours_the_defect": "most", "chemical_potentials_from_elements_at_0_K_eV": {"Li": -4.0, "Ag": -0.3}, "in_equilibrium_with": ["solid Li₂SO₄ from the Materials Project"]}}, "ground_state": {"method": "r²SCAN", "program": "our DFT code", "energy_above_hull_meV_per_atom": 0, "magnetic_order": "none"}, "notes_on_the_results": {"notes": ["Aligned by the mean electrostatic potential, HSE06's valence-band top lies 0.88 eV below r²SCAN's, and its conduction-band bottom 0.49 eV above r²SCAN's, whose gap is 1.64 eV with the supercell's settings. Unless it is said below, a deep level stays put while those edges move, so its depth changes by that edge's shift.", "At a charge of 0, it has 4 O at 2.05 to 2.20 Å, where Ag had 6 O at 2.36 to 2.71 Å (of which 2 O are now 3.13 Å away), and lies 0.5 Å off the site. At a charge of +1 the defect has the localised hole. 70% of its orbital is on one Ag. The Ag's 5 bonds to O, of 2.34 to 2.62 Å, change by between −0.37 and +0.07 Å.", "The following capture's numbers are only for information, and aren't settled, since the energy of one of its two charges isn't. At a charge of +1 the defect can capture an electron from the conduction-band bottom, which frees 2.31 eV. The atoms then move, by 6.2 amu^½ Å in mass-weighted distance, and give 1.11 eV to phonons, so the emission peaks at 1.21 eV. Of that relaxation, 0.34 eV is the correction for the cell's size, mostly for the ions' polarisation beyond it. The motion and its forces are only those within the cell. By the forces that set off that motion, the phonons' mean energy is 62 meV, and so the Huang–Rhys factor is 18. That makes the band 0.62 eV wide at half its height in the cold, and 0.68 eV at 300 K. The two states' parabolas cross 0.33 eV up, which is the classical barrier to capture without light. Any error in HSE06's gap passes into these energies.", "A hole traps itself beside it by 0.69 eV, and in the perfect crystal by 0.59 eV, so the defect hardly binds it, and the energy and levels at a charge of +1 aren't counted.", "These numbers aren't settled, and are only for information. With the Fermi level at the valence-band top, the formation energy came out at −0.34 eV at a charge of +1. A localised carrier's energy is from an orbital of the distorted cell without it, and moves with its band edge from r²SCAN to HSE06. Counted from the valence-band top, the runs put the level (+1/0) at 0.69 eV.", "The remaining notes are on the crystal's structure and ground state.", "Its cell's b ends 7% longer than in the measured structure from which it began, which is beyond the usual error."]}, "run_times": {"this_property": ["Our DFT code, r²SCAN single point (14 atoms, 4×4×4 k-mesh): 10 s on 4 vCPUs (AMD EPYC).", "Our DFT code, HSE06 single point with band energies (14 atoms, 4×4×4 k-mesh, bands at 1 k-point): 40 s on 16 vCPUs (AMD EPYC).", "Our DFT code, r²SCAN single point with band energies (14 atoms, 162 k-points, bands at 4 k-points): 15 s on 4 vCPUs (AMD EPYC).", "Our DFT code, r²SCAN DFPT Γ-point phonons, permittivity and Born charges with their ground state (14 atoms, 96 k-points, further k-points of its own for the field's response): 38 s on 16 vCPUs (AMD EPYC).", "pydefect, finite-size charge corrections, 18 runs: 2 to 3 s each on 4 vCPUs (Intel Xeon), summing to 42 s.", "Its runs, timed or not, include those on the perfect crystal, and any on an element, but not those behind its hull of competing phases."]}}